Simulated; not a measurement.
{"formula": "ScMg3Pd2", "space_group": "Pmc2_1", "property": "orbital make-up of the electronic states", "method": {"name": "r²SCAN, with Löwdin's projections of the states", "program": "our DFT code", "known_error": "In our tests on 61 crystals, our DFT code and VASP agreed within 0.05 eV on a centre and 1 point on a share nine times in ten, but another choice of orbitals often changes a share by 10 to 60% of itself, and typically moves a centre by 0.1 eV, or by 0.3 for an early metal's d and 0.7 for a metal's p."}, "notes": ["Our DFT code projects the states on free atoms' orbitals, made orthogonal by Löwdin's method, and our own script averages over energy, so counts and shares are approximate.", "A shell's centre is the mean energy of the middle 80% of its filled states, over all its element's atoms, and its marks are the means around their 10% and 90% points. Its count includes its share of the bonds, so a formally empty shell has one too.", "Energies are from the Fermi level, and states are counted down to −12 eV, or −17 for Sc 3d. A shell may have gaps between its marks, so its centre is a mean and needn't be a level. Weight in a distant band can pull a mark far out, and the centre too.", "Densities of states are of both spins, and are converged to about 5%, except beside narrow peaks and in dips. Those at the Fermi level are averaged over about 0.1 eV, so beside a steep edge they take in its tail.", "The d shell of Sc is wide enough to take in part of the neighbours' states, so its weight in the filled states and at the Fermi level can be too high."], "caution": "Some of these results are doubtful; see the notes after them.", "values": {"filled_shells": {"Sc 3d": {"electrons_per_atom": 1.8, "centre_eV": -1.95, "lower_mark_eV": -4.2, "upper_mark_eV": -0.2}, "Pd 4d": {"electrons_per_atom": 9.6, "centre_eV": -3.46, "lower_mark_eV": -4.2, "upper_mark_eV": -2.7}}, "states_at_the_fermi_level_per_eV_per_atom": 0.54, "mean_states_per_eV_per_atom_in_ranges_from_the_fermi_level": {"−1.5 to 0 eV": 0.37, "−0.3 to 0 eV": 0.49, "0 to 0.3 eV": 0.52, "0 to 1.5 eV": 0.6}, "shares_at_the_fermi_level_percent": {"Sc 3d": 36, "Pd 4d": 7, "the rest": 57}, "states_at_the_fermi_level_per_eV_per_atom_of_its_element": {"Sc 3d": 1.17, "Pd 4d": 0.12}}, "structure": {"cell": {"a": 4.081, "b": 8.309, "c": 6.653}, "sites": [["Sc", "2a", 0, 0.0794, 0], ["Mg", "2a", 0, 0.313, 0.3866], ["Mg", "2b", 0.5, 0.1985, 0.676], ["Mg", "2b", 0.5, 0.4216, 0.0696], ["Pd", "2a", 0, 0.3788, 0.7872], ["Pd", "2b", 0.5, 0.1096, 0.2833]], "relaxed_in": "r²SCAN", "starting_structure": "a calculated one from the Alexandria database"}, "ground_state": {"method": "r²SCAN", "program": "our DFT code", "energy_above_hull_meV_per_atom": 28, "magnetic_order": "none"}, "notes_on_the_results": {"notes": ["Within 1.5 eV of the Fermi level the density of states, per eV and atom and averaged over about 0.1 eV, is highest (0.73) at +1.15 eV. Within 1.5 eV of the Fermi level it is lowest (0.27) at −1.30 eV.", "The rest of the states lies in shells that aren't named, such as most elements' outer s, or in no orbital, as between the atoms. At the Fermi level it is so large that the named shells are a poor description. Most metals' empty p shells aren't projected on, so their neighbours' counts and shares take in part of that weight.", "The remaining notes are on the crystal's structure and ground state.", "The crystal lies 28 meV per atom above another structure of this formula, one built by analogy with a form of Mg₃Ni₂Ga, in space group Fd-3m."]}, "run_times": {"this_property": ["Our DFT code, r²SCAN single point with density of states (12 atoms, 270 k-points, 1,280-point k-mesh for the density of states): 63 s on 16 vCPUs (AMD EPYC)."]}}